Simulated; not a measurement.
{"formula": "Rb2GaNpCl6", "space_group": "P-1", "property": "refractive index and optical absorption", "method": {"name": "r²SCAN+rVV10 by independent particles, moved to HSE06's gap, without excitons, local fields, phonons or spin–orbit coupling", "program": "dft", "known_error": "We have no test on magnets, and in our tests on 54 other crystals with direct gaps over 1.2 eV, it missed the refractive index measured below the gap by 3% on average."}, "notes": ["In a magnet one shift for all transitions is crude, and those within an ion's own shell, which colour many such crystals, are missing. With Np, spin–orbit coupling could lower the edge by anything from almost nothing to about 1.2 eV, and no value from this spectrum is corrected for that. If p, d or f levels of Np form a band edge, spin–orbit coupling mixes them, which can brighten a weak or forbidden transition, though not one that parity forbids, and can shrink the spread between polarisations. r²SCAN+rVV10 misplaces the f levels of Np, so the transitions from or to them are unreliable.", "Spin–orbit coupling, which is left out, splits a partly filled f shell, and may change the gap and this spectrum markedly.", "The onsets share the error of HSE06's gap. We have no test on such magnets, and in our tests on four magnetic dioxides of actinides HSE06 missed the measured gap by 0.3 eV on average.", "Coordinates of k are in the reciprocal axes of the conventional cell.", "The remaining notes are on the crystal's structure and ground state.", "A partly filled 5f shell has several states in r²SCAN, and a calculation can end in one that is up to 0.1 eV per atom above the lowest, with another gap and another ranking of the magnetic orders.", "The ground state's moments on neptunium are the spins alone, without the orbital moments that spin–orbit coupling brings. The real moments on neptunium, and their order, may be quite different, or they may vanish.", "r²SCAN puts the filled 5f levels of neptunium too high and the empty ones too low, so the real gap may be much wider than r²SCAN's, as it was by 1.5 to 2 eV in our tests of three dioxides.", "With spin–orbit coupling a gap in r²SCAN+rVV10 is usually too narrow, so it needn't be nearer the real one than the gap without.", "r²SCAN+rVV10 can choose the wrong magnetic order, or give one to a crystal that really has none."], "caution": "The crystal's structure or ground state is in some doubt; see the notes after the results.", "values": {"refractive_index_at_long_wavelengths": 1.72, "electronic_permittivity": 2.95, "refractive_index_at_589_nm": 1.75, "refractive_index_at_589_nm_by_polarisation": {"at 27° from c": 1.73, "at 64° from c": 1.75, "at 20° from a": 1.77}, "birefringence_at_long_wavelengths": 0.032, "birefringence_at_589_nm": 0.038, "abbe_number": 30, "onset_of_direct_absorption_at_1_per_μm_eV": 3.8, "onset_above_band_gap_eV": 0.27, "onset_of_direct_absorption_at_10_per_μm_eV": 4.75, "direct_absorption_at_589_nm_per_μm": 0, "efficiency_of_an_ideal_solar_cell_0.5_μm_thick_by_direct_absorption_percent": 0.3}, "structure": {"cell": {"a": 7.904, "b": 7.651, "c": 7.351, "alpha": 116.91, "beta": 90.72, "gamma": 120.77}, "sites": [["Rb", "2i", 0.269, 0.4924, 0.7457], ["Ga", "1a", 0, 0, 0], ["Np", "1f", 0.5, 0, 0.5], ["Cl", "2i", 0.1739, 0.9616, 0.6465], ["Cl", "2i", 0.3097, 0.9549, 0.1542], ["Cl", "2i", 0.3151, 0.5149, 0.2812]], "relaxed_in": "r²SCAN+rVV10", "starting_structure": "a calculated one from the Alexandria database"}, "ground_state": {"method": "r²SCAN+rVV10", "program": "dft", "energy_above_hull_meV_per_atom": 116, "magnetic_order": "ferromagnetic", "kind_of_order_is_decided_in_this_method": false}, "notes_on_the_results": {"notes": ["Every transition is moved up by 1.78 eV, which makes the least direct gap 3.60 eV, as in HSE06. The band gap in HSE06 is 3.53 eV, and without phonons nothing is absorbed between the two.", "The transition across r²SCAN+rVV10's least direct gap, at the zone-boundary point k = (0.5, −0.5, 0), is forbidden or nearly so: its Kane energy 2|p|²/m is under 0.01 eV. The first transition at that point whose mean Kane energy is 1 eV or more lies 2.21 eV higher.", "Some polarisation reaches 1 per μm at 3.65 eV, and each has done so by 3.96 eV. But they don't all reach it at once until 4.56 eV.", "Up to 11 eV, the mean ε₂, smoothed by 0.1 eV, has peaks of 1.0 at 5.0 eV, 1.9 at 6.5 eV and 4.4 at 8.7 eV.", "The remaining notes are on the crystal's structure and ground state.", "The magnetic order is undecided, since the lowest states are too close to rank with confidence."]}, "run_times": {"this_property": ["HSE06 single point with band energies, 2 runs (10 atoms, 3×3×3 k-mesh, bands at 7 k-points, spin-polarised): 5.0 to 6.1 min each on 16 vCPUs.", "PBEsol+U single point, 2 runs (10 atoms, 12 k-points, spin-polarised): 12 s to 2.5 min each on 4 vCPUs (Intel Xeon).", "PBEsol+U search for the lowest filling of the orbitals (10 atoms, 12 k-points, spin-polarised, light settings): 2.4 min on 4 vCPUs (Intel Xeon).", "r²SCAN+rVV10 single point with independent-particle optics, 2 runs (10 atoms, 5×5×5 k-mesh, spin-polarised): 1.9 min (1 k-point for the optics, 32 empty bands) and 18 min (69 empty bands, k·p interpolation between the k-points) on 16 vCPUs (Intel Xeon).", "Together these used 8.7 vCPU-hours."]}}